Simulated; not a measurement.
{"formula": "CdP2", "space_group": "I4_122", "property": "point defect", "of": {"defect": "O on P's site"}, "method": {"name": "DD-RSH-CAM supercell at one k-point, with the atoms held where r²SCAN left them after a search in PBEsol, and corrected for its size", "program": "VASP 6.6.1, with our DFT code for the band gap and the permittivities, and pydefect 0.10.1 for the correction", "known_error": "Seventeen donors' levels were 0.19 eV from measured ones on average, but the six deeper than 0.1 eV were 0.4 off and the worst 1.7."}, "notes": ["Charges from +1 to −1 were calculated, in a supercell of 48 atoms whose images lie 11.0 Å apart. There, at one mean-value k-point, away from Γ, VASP relaxed twelve defect structures with PBEsol, and then, with r²SCAN, the best at each charge that the defect held. A relaxation stops, often at its first step in the second functional, once it is predicted to gain under 4 meV more in the first or 8 meV in the second, and that gain is counted. One that runs out of steps may have up to 50 meV left. The size correction (after Kumagai and Oba) uses a static permittivity of 12.7 to 14.9 by axis.", "Only the nearest neighbours are listed, so longer bonds may be left out."], "caution": "Some of these results are doubtful; see the notes after them.", "values": {"host_band_gap_eV": 1.45, "stable_charges": [1, -1], "further_charges_may_be_stable": true, "transition_levels": [{"charges": "+1/-1", "above_valence_band_eV": 1.33, "below_conduction_band_eV": 0.12}]}, "structure": {"cell": {"a": 7.75, "c": 4.481}, "sites": [["Cd", "4a", 0, 0, 0], ["P", "8f", 0.4234, 0.25, 0.125]], "relaxed_in": "r²SCAN", "starting_structure": "a calculated one from the Alexandria database"}, "ground_state": {"method": "r²SCAN", "program": "our DFT code", "energy_above_hull_meV_per_atom": 20, "magnetic_order": "none"}, "notes_on_the_results": {"notes": ["VASP then ran DD-RSH-CAM on three of the defect's structures and on the perfect cell, with the atoms held. Those are the states that were stable in r²SCAN or might become so, and the hybrid hasn't tested any other charge. The valence-band top is the perfect cell's highest level, moved by r²SCAN's step from its k-point to the true top, and the gap of 1.4 eV is DD-RSH-CAM's by our DFT code. DD-RSH-CAM's share of exact exchange falls from 100% at short range to 10% at long range, which is the inverse of the crystal's electronic permittivity, and is half way between at 0.4 Å.", "As the Fermi level rises through the gap, the defect's charge goes from +1 to −1. (+1/−1) lies 1.33 eV above the valence-band top and 0.12 eV below the conduction-band bottom. It takes more than one electron at once, but there the charge 0 lies 0.09 eV higher by a hydrogen-like estimate, so near that a negative U isn't shown.", "Counting from the valence-band top, the study from r²SCAN's energies, in HSE06's gap of 1.4 eV, has (+1/−1) at 1.19 eV. That puts (+1/−1) 0.18 eV below HSE06's conduction-band bottom.", "At a charge of +1, it has 2 P at 1.71 Å, where P had 2 P at 2.21 Å and 2 Cd at 2.63 Å (of which 2 Cd are now 3.13 to 3.20 Å away), and lies 0.5 Å off the site. At a charge of −1, it has 1 P at 1.61 Å and 2 Cd at 2.39 to 2.43 Å, where P had 2 P at 2.21 Å and 2 Cd at 2.63 Å (of which 1 P is now 3.21 Å away), and lies 0.7 Å off the site, and one Cd atom has moved 1.0 Å towards the defect's site.", "At a charge of 0, DD-RSH-CAM leaves a force of 1.0 eV/Å, net of any in the perfect cell, on an atom of a localised state that misses being stable by 0.35 eV, so that state might gain up to some tenths of an eV by relaxing.", "The remaining notes are on the crystal's structure and ground state.", "The crystal lies 20 meV per atom above another structure of this formula, one from the Materials Project in space group P4_12_12.", "At its size, the gap in r²SCAN is typically 20 to 40% too narrow, by our tests, and can be under half the real one."]}, "run_times": {"this_property": ["Our DFT code, r²SCAN DFPT permittivity and Born charges with their ground state (6 atoms, 108 k-points, 9×9×9 k-mesh for the density and further k-points of its own for the field's response): 62 s on 4 vCPUs (AMD EPYC).", "Our DFT code, RPA@r²SCAN dielectric matrix at one q-point with its ground state (6 atoms, 3 k-points, 1,208 empty bands, 150 eV screening cutoff): 15 s on 16 vCPUs (AMD EPYC).", "Our DFT code, DD-RSH-CAM single point (6 atoms, 6×6×6 k-mesh): 45 s on 16 vCPUs (AMD EPYC).", "Our DFT code, DD-RSH-CAM's screened stand-in single point with band energies (6 atoms, 6×6×6 k-mesh, bands at 1 k-point): 61 s on 16 vCPUs (AMD EPYC).", "Our DFT code, r²SCAN single point (6 atoms, 81 k-points): 5 s on 4 vCPUs (AMD EPYC).", "Our DFT code, HSE06 single point with band energies (6 atoms, 6×6×6 k-mesh, bands at 1 k-point): 45 s on 16 vCPUs (AMD EPYC).", "Our DFT code, r²SCAN single point with band energies (6 atoms, 192 k-points, bands at 4 k-points): 8 s on 4 vCPUs (AMD EPYC).", "Our DFT code, r²SCAN DFPT Γ-point phonons, permittivity and Born charges with their ground state (6 atoms, 108 k-points, 9×9×9 k-mesh for the density and further k-points of its own for the field's response): 92 s on 4 vCPUs (AMD EPYC).", "pydefect, finite-size charge corrections, 13 runs: 2 to 3 s each on 4 vCPUs (AMD EPYC), summing to 32 s.", "Its runs, timed or not, include those on the perfect crystal, and the semilocal search for the defect's structures."]}}